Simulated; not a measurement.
{"formula": "K2MnGeCl6", "space_group": "P-1", "property": "refractive index and optical absorption", "method": {"name": "r²SCAN+U+rVV10 by independent particles, moved to HSE06's gap, without excitons, local fields, phonons or spin–orbit coupling", "program": "dft", "known_error": "We have no test on magnets, and in our tests on 54 other crystals with direct gaps over 1.2 eV, it missed the refractive index measured below the gap by 3% on average."}, "notes": ["In a magnet one shift for all transitions is crude, and those within an ion's own shell, which colour many such crystals, are missing.", "The onsets share the error of HSE06's gap. We have no test on such magnets, and in our tests on 44 magnetic insulators of 3d metals HSE06 missed the measured gap by 0.7 eV on average.", "The remaining notes are on the crystal's structure and ground state.", "In our tests on five chlorides and bromides, the gap in r²SCAN with a U was up to 1.5 eV too narrow.", "r²SCAN+U+rVV10 can choose the wrong magnetic order, or give one to a crystal that really has none."], "values": {"refractive_index_at_long_wavelengths": 1.91, "electronic_permittivity": 3.63, "refractive_index_at_589_nm": 1.97, "refractive_index_at_589_nm_by_polarisation": {"at 35° from a": 1.96, "at 32° from b": 1.96, "at 54° from c": 1.99}, "birefringence_at_long_wavelengths": 0.018, "birefringence_at_589_nm": 0.024, "abbe_number": 18, "onset_of_direct_absorption_at_1_per_μm_eV": 3.96, "onset_above_band_gap_eV": 0.21, "onset_of_direct_absorption_at_10_per_μm_eV": 4.29, "direct_absorption_at_589_nm_per_μm": 0, "efficiency_of_an_ideal_solar_cell_0.5_μm_thick_by_direct_absorption_percent": 0.1}, "structure": {"cell": {"a": 7.046, "b": 7.045, "c": 7.17, "alpha": 119.41, "beta": 119.09, "gamma": 90.12}, "sites": [["K", "2i", 0.2413, 0.7577, 0.4995], ["Mn", "1a", 0, 0, 0], ["Ge", "1e", 0.5, 0.5, 0], ["Cl", "2i", 0.1799, 0.6922, 0.9973], ["Cl", "2i", 0.2269, 0.2264, 0.4907], ["Cl", "2i", 0.3214, 0.1965, 0.0304]], "relaxed_in": "r²SCAN+U+rVV10 (U = 1.7 eV on Mn)", "starting_structure": "a calculated one from the Alexandria database"}, "ground_state": {"method": "r²SCAN+U+rVV10", "program": "dft", "energy_above_hull_meV_per_atom": 43, "magnetic_order": "antiferromagnetic"}, "notes_on_the_results": {"notes": ["Every transition is moved up by 0.60 eV, which makes the least direct gap 3.85 eV, as in HSE06. The band gap in HSE06 is 3.75 eV, and without phonons nothing is absorbed between the two.", "The transition across r²SCAN+U+rVV10's least direct gap is forbidden or nearly so: its Kane energy 2|p|²/m is under 0.01 eV. The first transition at that point whose mean Kane energy is 1 eV or more lies 0.60 eV higher.", "The polarisations' onsets lie close together: their spread, from where one reaches 1 per μm to where all do, is 0.04 eV.", "Up to 11 eV, the mean ε₂, smoothed by 0.1 eV, has peaks of 3.7 at 5.3 eV, 3.5 at 5.9 eV and 4.3 at 10.2 eV."]}, "run_times": {"this_property": ["HSE06 single point with band energies (20 atoms, 12 k-points, bands at 7 k-points, spin-polarised): 60 s on 16 vCPUs (Intel Xeon).", "r²SCAN+U+rVV10 single point with independent-particle optics (20 atoms, 96 k-points, 192 bands, k·p interpolation between the k-points, spin-polarised): 4.3 min on 16 vCPUs (Intel Xeon).", "r²SCAN+U+rVV10 single point with independent-particle optics (20 atoms, 96 k-points, 1 k-point for the optics, 51 empty bands, spin-polarised): 88 s on 16 vCPUs (Intel Xeon).", "Together these used 1.8 vCPU-hours."]}}